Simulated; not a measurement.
{"formula": "Ni8IrPt2", "space_group": "P-1", "property": "relaxed structure and formation energy", "method": {"name": "r²SCAN", "program": "dft", "known_error": "On magnetic metals in our tests, it missed measured formation enthalpies by 0.08 eV per atom and volumes by 2% on average. Its competing phases and elements may have used any of our builds. Put on one zero, their energies agreed within 0.13 meV per atom in nine of ten, but about one magnetic run in fifty ended in another state."}, "notes": ["A learned potential took the relaxation's first steps, and DFT finished it. No distortion of lower symmetry was looked for, except any that an order of spins or orbitals brings, so the crystal may be unstable against one.", "The values with spin–orbit coupling rest on a further run, with no atom moved and the spins started along c. All the others leave it out.", "The hull is built from a list of measured and predicted phases of these elements, in the same method. Most of those were relaxed by a learned potential and then loosely by DFT, which in a few left the potential's cell as it was.", "In our tests the cohesive energies of 22 transition metals missed by 0.4 eV per atom on average, and a compound carries its elements' errors in proportion.", "The states at the Fermi level are averaged over about 0.1 eV.", "A label such as Ni1 counts that element's sites, in the structure's order.", "The formation energy is relative to ferromagnetic fcc Ni, fcc Ir and fcc Pt.", "Our list of phases has no other structure of this formula, so none was compared.", "The magnetic orders were compared without spin–orbit coupling, which is strong on Ir, and can change which is lowest.", "r²SCAN can give a metal moments that are too large, or that the real one lacks, and can choose the wrong order."], "structure": {"cell": {"a": 4.433, "b": 4.427, "c": 6.811, "alpha": 96.48, "beta": 90.81, "gamma": 99.17}, "sites": [["Ni", "2i", 0.0898, 0.5417, 0.1812], ["Ni", "2i", 0.181, 0.098, 0.3634], ["Ni", "2i", 0.2632, 0.633, 0.5442], ["Ni", "2i", 0.4557, 0.7273, 0.907], ["Ir", "1a", 0, 0, 0], ["Pt", "2i", 0.3688, 0.1861, 0.7213]], "relaxed_in": "r²SCAN", "before_relaxation": {"source": "a calculated one from the Alexandria database", "space_group": "P-1", "cell": {"a": 4.47, "b": 4.472, "c": 6.87, "alpha": 96.42, "beta": 90.84, "gamma": 99.22}, "sites": [["Ni", "2i", 0.0901, 0.5415, 0.1801], ["Ni", "2i", 0.1817, 0.0984, 0.3622], ["Ni", "2i", 0.2635, 0.6332, 0.544], ["Ni", "2i", 0.455, 0.7275, 0.9076], ["Ir", "1a", 0, 0, 0], ["Pt", "2i", 0.3674, 0.1852, 0.7211]]}}, "values": {"formation_energy_eV_per_atom": -0.047, "energy_above_hull_meV_per_atom": 22, "cohesive_energy_eV_per_atom": 5.11, "band_gap_eV": 0.0, "states_at_fermi_level_per_eV_per_atom": 0.99, "unenhanced_sommerfeld_coefficient_mJ_per_K2_per_mol_of_atoms": 2.34, "density_g_per_cm3": 13.33, "volume_Å3_per_atom": 11.91, "magnetic_order": "ferromagnetic", "kind_of_order_is_decided_in_this_method": true, "net_moment_μB_per_formula_unit": 8.02, "formation_energy_with_spin_orbit_eV_per_atom": -0.048, "band_gap_with_spin_orbit_eV": 0.0, "states_at_fermi_level_with_spin_orbit_per_eV_per_atom": 1.04, "dimensions_of_bonding": 3, "is_polar": false, "nearest_neighbours_Å": {"Ni–Ni": 2.47, "Ni–Pt": 2.53, "Ni–Ir": 2.54}, "neighbours": {"Ni1": "8 Ni at 2.52 to 2.61 Å, 2 Ir at 2.54 and 2.57 Å and 2 Pt at 2.55 and 2.58 Å [cuboctahedron]", "Ni2": "8 Ni at 2.51 to 2.61 Å, 3 Pt (1 at 2.53, 1 at 2.56 and 1 at 2.58 Å) and 1 Ir at 2.56 Å [cuboctahedron]", "Ni3": "9 Ni at 2.47 to 2.61 Å and 3 Pt (1 at 2.53, 1 at 2.56 and 1 at 2.57 Å) [cuboctahedron]", "Ni4": "7 Ni at 2.55 to 2.61 Å, 3 Pt (1 at 2.55, 1 at 2.59 and 1 at 2.61 Å) and 2 Ir at 2.56 and 2.57 Å [cuboctahedron]", "Ir": "10 Ni (2 at 2.54, 4 at 2.56 and 4 at 2.57 Å) and 2 Pt at 2.64 Å [cuboctahedron]", "Pt": "11 Ni at 2.53 to 2.61 Å and 1 Ir at 2.64 Å [cuboctahedron]"}, "shortest_distances_of_other_pairs_Å": {"Pt–Pt": 3.57}, "lowest_mixture_of_other_formulas": [{"formula": "Ni3Pt", "space_group": "Pm-3m", "share_of_atoms": 0.727, "formation_energy_eV_per_atom": -0.09, "structure_is_from": "the Materials Project"}, {"formula": "NiIr", "space_group": "I4_1/amd", "share_of_atoms": 0.182, "formation_energy_eV_per_atom": -0.021, "structure_is_from": "Alexandria"}, {"formula": "Ni", "share_of_atoms": 0.091}], "energy_above_that_mixture_meV_per_atom": 22}, "run_times": {"relaxation_and_ground_state": ["The learned potential PET-OMat, first guess at the structure, which DFT may not use (11 atoms): 10 s on 4 vCPUs (Intel Xeon).", "r²SCAN single point (11 atoms, 75 k-points, spin-polarised): 46 s on 4 vCPUs (AMD EPYC).", "r²SCAN single point, 53 runs: from 8 s (11 atoms, 240 k-points, light settings) to 3.6 min (22 atoms, 396 k-points, spin-polarised) on 16 vCPUs, summing to 28 min.", "r²SCAN relaxation, 3 runs (spin-polarised): from 46 s (11 atoms, 324 k-points, 5 steps) to 82 s (22 atoms, 160 k-points, 6 steps) on 16 vCPUs (AMD EPYC), summing to 3.2 min.", "r²SCAN single point with band energies, 3 runs (11 atoms, 704 k-points, spin-polarised): from 66 s (bands at 289 k-points) to 77 s (bands at 288 k-points) on 16 vCPUs (AMD EPYC), summing to 3.6 min.", "r²SCAN single point with density of states (11 atoms, 168 k-points, 1,344-point k-mesh for the density of states, spin-polarised): 36 s on 16 vCPUs (AMD EPYC).", "r²SCAN+SOC single point with density of states (11 atoms, 168 k-points, 1,344-point k-mesh for the density of states): 3.0 min on 16 vCPUs (AMD EPYC).", "Together these used 10 vCPU-hours."]}}